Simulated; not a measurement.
{"formula": "Na6AlF12", "space_group": "R-3", "property": "magnetic ground state among collinear orders", "method": {"name": "r²SCAN", "program": "dft", "known_error": "On insulators without a U in our tests, it told rightly whether a magnet has a net moment or is an antiferromagnet in 124 of 135, missed measured ordered moments by 0.4 μB on average, and gave an order to 9 of 22 that really have none. Its competing phases and elements may have used any of our builds. Put on one zero, their energies agreed within 0.13 meV per atom in nine of ten, but about one magnetic run in fifty ended in another state."}, "notes": ["The moments are spins alone, and a site's is that within a sphere whose radius is about 0.4 of its atom's shortest bond.", "A label such as F2 counts that element's sites, in the structure's order.", "Where the moments lie on non-metals, the gap in r²SCAN can be far narrower than a hybrid functional's."], "caution": "Some of these results are doubtful; see the notes after them.", "values": {"magnetic_order": "ferromagnetic", "kind_of_order_is_decided_in_this_method": true, "net_moment_μB_per_formula_unit": 3.0, "magnetisation_T": 0.14, "site_moments_μB": {"F2": 0.49}, "list_of_orders": [{"order": "parallel spins", "energy_meV_per_magnetic_atom": 0}, {"order": "spins opposed in 1/3 of the F2–F2 pairs at 2.85 Å, 1/3 at 3.68 Å and 1/3 at 4.66 Å", "energy_meV_per_magnetic_atom": 1.1}, {"order": "spins opposed in 1/3 of the F2–F2 pairs at 2.85 Å, 2/3 at 3.68 Å and all at 4.66 Å", "energy_meV_per_magnetic_atom": 1.1}, {"order": "spins opposed in 2/3 of the F2–F2 pairs at 2.85 Å, 2/3 at 3.68 Å and none at 4.66 Å", "energy_meV_per_magnetic_atom": 1.8}]}, "structure": {"cell": {"a": 9.597, "c": 9.071}, "sites": [["Na", "18f", 0.0562, 0.4747, 0.3279], ["Al", "3a", 0, 0, 0], ["F", "18f", 0.0418, 0.1748, 0.89], ["F", "18f", 0.0799, 0.2503, 0.3954]], "relaxed_in": "r²SCAN", "starting_structure": "a calculated one from the Alexandria database"}, "ground_state": {"method": "r²SCAN", "program": "dft", "energy_above_hull_meV_per_atom": 32}, "notes_on_the_results": {"notes": ["By their coarse meshes of k-points, the list's energies can be several meV off.", "This is the lowest state found from 16 collinear starts. The list's distances and energies, per magnetic atom, are from rougher runs with fewer k-points, on the structure relaxed from parallel spins. With the full k-points, and relaxed only where that promised a gain, the best other state lies 1.1 meV per magnetic atom higher. The list leaves out further states, from +2.1 up. The atoms that count as magnetic here are half of the F."]}}